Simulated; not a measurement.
{"formula": "Ho2Sb5", "space_group": "P2_1/m", "property": "orbital make-up of the electronic states", "method": {"name": "r²SCAN+rVV10, with Löwdin's projections of the states", "program": "our DFT code", "known_error": "In our tests on 61 crystals, our DFT code and VASP agreed within 0.05 eV on a centre and 1 point on a share nine times in ten, but another choice of orbitals often changes a share by 10 to 60% of itself, and typically moves a centre by 0.1 eV, or by 0.3 for an early metal's d and 0.7 for a metal's p."}, "notes": ["Our DFT code projects the states on free atoms' orbitals, made orthogonal by Löwdin's method, and our own script averages over energy, so counts and shares are approximate.", "A shell's centre is the mean energy of the middle 80% of its filled states, over all its element's atoms, and its marks are the means around their 10% and 90% points. Its count includes its share of the bonds, so a formally empty shell has one too.", "Energies are from the Fermi level, and states are counted down to −17 eV. A shell may have gaps between its marks, so its centre is a mean and needn't be a level. Weight in a distant band can pull a mark far out, and the centre too.", "Densities of states are of both spins, and are converged to about 5%, except beside narrow peaks and in dips. Those at the Fermi level are averaged over about 0.1 eV, so beside a steep edge they take in its tail.", "The rest of the states lies in shells that aren't named, such as most elements' outer s, or in no orbital, as between the atoms. Most metals' empty p shells aren't projected on, so their neighbours' counts and shares take in part of that weight.", "The d shell of Ho is wide enough to take in part of the neighbours' states, so its weight in the filled states and at the Fermi level can be too high.", "These states are calculated without spin–orbit coupling, which would split Sb 5p.", "The remaining notes are on the crystal's structure and ground state.", "Ho is calculated as trivalent, with its 4f electrons held in the core, so their moment and levels are left out. Its PAW file is pslibrary's, regenerated with an added f projector that was set by agreement with VASP.", "The ground state's values with spin–orbit coupling are our DFT code's without it, plus the changes that VASP finds in r²SCAN, since our DFT code can't add it with our PAW files that hold 4f electrons in the core."], "values": {"filled_shells": {"Ho 5d": {"electrons_per_atom": 2.2, "centre_eV": -2.65, "lower_mark_eV": null, "upper_mark_eV": -0.8}, "Sb 5s": {"electrons_per_atom": 1.6, "centre_eV": -9.31, "lower_mark_eV": -11.7, "upper_mark_eV": -4.7}, "Sb 5p": {"electrons_per_atom": 3.4, "centre_eV": -2.86, "lower_mark_eV": -6.7, "upper_mark_eV": -0.9}}, "states_at_the_fermi_level_per_eV_per_atom": 0.24, "mean_states_per_eV_per_atom_in_ranges_from_the_fermi_level": {"−1.5 to 0 eV": 0.55, "−0.3 to 0 eV": 0.22, "0 to 0.3 eV": 0.22, "0 to 1.5 eV": 0.32}, "shares_at_the_fermi_level_percent": {"Sb 5p": 67, "Ho 5d": 20, "Sb 5s": 9, "the rest": 4}, "states_at_the_fermi_level_per_eV_per_atom_of_its_element": {"Ho 5d": 0.17, "Sb 5s": 0.029, "Sb 5p": 0.23}}, "structure": {"cell": {"a": 13.053, "b": 4.177, "c": 14.587, "beta": 102.34}, "sites": [["Ho", "2e", 0.0473, 0.25, 0.3622], ["Ho", "2e", 0.3312, 0.25, 0.5777], ["Ho", "2e", 0.3386, 0.25, 0.8548], ["Ho", "2e", 0.6079, 0.25, 0.7711], ["Sb", "2e", 0.0289, 0.25, 0.0968], ["Sb", "2e", 0.1389, 0.25, 0.6771], ["Sb", "2e", 0.2789, 0.25, 0.0598], ["Sb", "2e", 0.2859, 0.25, 0.3481], ["Sb", "2e", 0.5747, 0.25, 0.2655], ["Sb", "2e", 0.5754, 0.25, 0.5517], ["Sb", "2e", 0.5803, 0.25, 0.9753], ["Sb", "2e", 0.8468, 0.25, 0.1736], ["Sb", "2e", 0.857, 0.25, 0.4813], ["Sb", "2e", 0.8604, 0.25, 0.7788]], "relaxed_in": "r²SCAN+rVV10", "starting_structure": "a measured one from the Crystallography Open Database"}, "ground_state": {"method": "r²SCAN+rVV10", "program": "our DFT code", "energy_above_hull_meV_per_atom": 19, "magnetic_order_without_4f_moments": "none"}, "notes_on_the_results": {"notes": ["Part of Ho 5d lies far down, among the s bands, which pull its lower mark down to −8.6 eV, so that isn't given as a value.", "Within 1.5 eV of the Fermi level the density of states, per eV and atom and averaged over about 0.1 eV, is highest (0.86) at −1.10 eV. Within 1.5 eV of the Fermi level it is lowest (0.19) at +0.10 eV."]}, "run_times": {"this_property": ["Our DFT code, r²SCAN+rVV10 single point with density of states (28 atoms, 81 k-points, 480-point k-mesh for the density of states): 6.3 min on 16 vCPUs (Intel Xeon)."]}}